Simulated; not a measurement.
{"series": "exchange with a surface group, as the crystal changes (reaction: Zn(C₂H₅)₂(g) + H* → ZnC₂H₅* + C₂H₆(g); face: (0001); cover of the other sites: H)", "what_changes": "the crystal", "about": "These values are gathered from the members' own records, and the series may have further members that aren't given here. A pair of members is compared in the methods that have both. The methods disagree on it if two put it in opposite orders, each by more than any stated margin, and it's otherwise too close to tell if one is within that margin. Signs are counted likewise. A percentage is null where the mean size is within the margin. Agreement between methods doesn't show that they're right.", "quantities": [{"quantity": "the adsorption energy, in eV", "methods_and_checks": ["Plane-wave PAW DFT on slabs in the DFT code, with no zero-point terms. A learned potential proposed the structures, r²SCAN+rVV10 converged them, and any other method is a single point on those. This sort of step hasn't been checked against measurements. Where 17 of our saddles' energies from the gas were set against experiments, mostly for small molecules on silicon and metals, r²SCAN+rVV10 was off by 0.38 eV on average (70% of their mean size), and too low in 16. On the same structures the error was 0.30 eV (55%) in rev-vdW-DF2, 0.28 eV (51%) in RPBE. RPBE has no dispersion term, so can put a state that dispersion binds, as it does a large adsorbed molecule, far too high. The methods' agreement is therefore also counted without it."], "members": [{"member": "GaN, at a surface Ga atom, with one top atom in four uncovered", "r²SCAN+rVV10": -1.16, "HSE06-D3(BJ)": -1.27, "rev-vdW-DF2": -0.88, "RPBE": 0.2, "ωB97M-V": -1.11}, {"member": "InN, at a surface In atom, with one top atom in four uncovered", "r²SCAN+rVV10": -1.18, "HSE06-D3(BJ)": -1.27, "rev-vdW-DF2": -0.89, "RPBE": 0.07}], "agreement": {"margin": 0.03, "all methods but RPBE": {"on_each_member's_sign": {"agree": 2, "disagree": 0}, "on_each_pair's_order": {"agree": 0, "disagree": 0, "too_close_to_tell": 1}}, "all methods": {"on_each_member's_sign": {"agree": 0, "disagree": 2}, "on_each_pair's_order": {"agree": 0, "disagree": 0, "too_close_to_tell": 1}}, "HSE06-D3(BJ) against r²SCAN+rVV10": {"on_each_member's_sign": {"agree": 2, "disagree": 0}, "on_each_pair's_order": {"agree": 0, "disagree": 0, "too_close_to_tell": 1}, "mean_difference": -0.1, "mean_absolute_difference_as_percent_of_the_mean_size": 8.5, "mean_absolute_difference_in_changes_between_members_as_percent_of_their_mean_size": null}, "rev-vdW-DF2 against r²SCAN+rVV10": {"on_each_member's_sign": {"agree": 2, "disagree": 0}, "on_each_pair's_order": {"agree": 0, "disagree": 0, "too_close_to_tell": 1}, "mean_difference": 0.285, "mean_absolute_difference_as_percent_of_the_mean_size": 24.4, "mean_absolute_difference_in_changes_between_members_as_percent_of_their_mean_size": null}, "RPBE against r²SCAN+rVV10": {"on_each_member's_sign": {"agree": 0, "disagree": 2}, "on_each_pair's_order": {"agree": 0, "disagree": 0, "too_close_to_tell": 1}, "mean_difference": 1.3, "mean_absolute_difference_as_percent_of_the_mean_size": 111.5, "mean_absolute_difference_in_changes_between_members_as_percent_of_their_mean_size": null}}}, {"quantity": "the reaction energy, in eV", "methods_and_checks": ["Plane-wave PAW DFT on slabs in the DFT code, with no zero-point terms. A learned potential proposed the structures, r²SCAN+rVV10 converged them, and any other method is a single point on those. This sort of step hasn't been checked against measurements. Where 17 of our saddles' energies from the gas were set against experiments, mostly for small molecules on silicon and metals, r²SCAN+rVV10 was off by 0.38 eV on average (70% of their mean size), and too low in 16. On the same structures the error was 0.30 eV (55%) in rev-vdW-DF2, 0.28 eV (51%) in RPBE. RPBE has no dispersion term, so can put a state that dispersion binds, as it does a large adsorbed molecule, far too high. The methods' agreement is therefore also counted without it."], "members": [{"member": "GaN, at a surface Ga atom, with one top atom in four uncovered", "r²SCAN+rVV10": -1.05, "HSE06-D3(BJ)": -1.2, "rev-vdW-DF2": -1.02, "RPBE": -0.8, "ωB97M-V": -1.05}, {"member": "InN, at a surface In atom, with one top atom in four uncovered", "r²SCAN+rVV10": -1.52, "HSE06-D3(BJ)": -1.55, "rev-vdW-DF2": -1.42, "RPBE": -1.14}], "agreement": {"margin": 0.03, "all methods but RPBE": {"on_each_member's_sign": {"agree": 2, "disagree": 0}, "on_each_pair's_order": {"agree": 1, "disagree": 0}}, "all methods": {"on_each_member's_sign": {"agree": 2, "disagree": 0}, "on_each_pair's_order": {"agree": 1, "disagree": 0}}, "HSE06-D3(BJ) against r²SCAN+rVV10": {"on_each_member's_sign": {"agree": 2, "disagree": 0}, "on_each_pair's_order": {"agree": 1, "disagree": 0}, "mean_difference": -0.09, "mean_absolute_difference_as_percent_of_the_mean_size": 7.0, "mean_absolute_difference_in_changes_between_members_as_percent_of_their_mean_size": 25.5}, "rev-vdW-DF2 against r²SCAN+rVV10": {"on_each_member's_sign": {"agree": 2, "disagree": 0}, "on_each_pair's_order": {"agree": 1, "disagree": 0}, "mean_difference": 0.065, "mean_absolute_difference_as_percent_of_the_mean_size": 5.1, "mean_absolute_difference_in_changes_between_members_as_percent_of_their_mean_size": 14.9}, "RPBE against r²SCAN+rVV10": {"on_each_member's_sign": {"agree": 2, "disagree": 0}, "on_each_pair's_order": {"agree": 1, "disagree": 0}, "mean_difference": 0.315, "mean_absolute_difference_as_percent_of_the_mean_size": 24.5, "mean_absolute_difference_in_changes_between_members_as_percent_of_their_mean_size": 27.7}}}]}